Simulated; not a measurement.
{"formula": "Sr6Au(CN2)2N3", "space_group": "P2_12_12", "property": "Mössbauer parameters", "of": {"nucleus": "197Au"}, "method": {"name": "r²SCAN", "program": "dft", "known_error": "Those of linear gold(I) were 11 to 38% too small, and those of square-planar gold(III) up to 1.9 mm/s off, most of all where the measured one is near zero."}, "notes": ["Spin–orbit coupling is left out, which can move the gradients at and beside Au. In our tests it moved some heavy elements' by next to nothing, and Bi's in Bi₂Se₃ by over half.", "The line was fitted to shifts from −1.47 to +2.45 mm/s, so one outside that range may be further off.", "The remaining notes are on the crystal's structure and ground state.", "The gap in r²SCAN is typically 20 to 30% too narrow, by our tests."], "values": {"sites": {"Au": {"isomer_shift_mm_per_s": null, "quadrupole_splitting_mm_per_s": -7.36, "Vzz_1e21_V_per_m2": -69.4, "asymmetry": 0.01, "Vzz_axis": "towards a neighbouring N"}}}, "structure": {"cell": {"a": 10.068, "b": 14.694, "c": 3.837}, "sites": [["Sr", "4c", 0.0675, 0.3897, 0.4634], ["Sr", "4c", 0.1094, 0.8296, 0.984], ["Sr", "4c", 0.2414, 0.5523, 0.9587], ["Au", "2a", 0, 0, 0.5144], ["C", "4c", 0.2216, 0.2136, 0.661], ["N", "2b", 0, 0.5, 0.9547], ["N", "4c", 0.1253, 0.2377, 0.8349], ["N", "4c", 0.1746, 0.6899, 0.4848], ["N", "4c", 0.1874, 0.9375, 0.5153]], "relaxed_in": "r²SCAN", "starting_structure": "a guess, made by putting other elements into another crystal's structure, and relaxing or resizing it with learned potentials"}, "ground_state": {"method": "r²SCAN", "program": "dft", "energy_above_hull_meV_per_atom": 0, "magnetic_order": "none"}, "notes_on_the_results": {"notes": ["The parameters are for atoms at rest. Velocities are for the γ ray of 77.3 keV. The splitting has the sign of eQVzz, for the ground level's tabulated quadrupole moment Q of +547 mb (Stone, IAEA, INDC(NDS)-0833, 2021).", "At Au the isomer shift comes out as +5.14 mm/s.", "By Löwdin's projections in the DFT code, Au's d orbitals hold 9.47 electrons, and dxy + dx²−y² − (dxz + dyz)/2 − dz² is +0.32, with z along the axis of Vzz. These counts move charge from anions to cations, so they compare only between sites with like neighbours, and to about 0.03 electron. A positive imbalance makes Vzz more positive, but uneven p orbitals, which aren't counted, often outweigh it.", "The isomer shift is against a source in Pt, from the density at the nucleus by a straight line that is fitted to the measured shifts of 12 sites. It misses those by nearly a fifth of their range, so the shift isn't given as a value."]}, "run_times": {"this_property": ["r²SCAN single point with electric field gradients (32 atoms, 72 k-points): 1.7 min on 4 vCPUs (Intel Xeon).", "r²SCAN single point (32 atoms, 72 k-points): 35 s on 16 vCPUs (AMD EPYC).", "Together these used 16 vCPU-minutes."]}}